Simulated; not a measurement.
{"material": "amorphous SiO₂/largely crystalline HfO₂ with an oxide layer of 75% Cs and 25% Pb", "family": "dipole layers between amorphous silica and largely crystalline hafnia", "design": {"dopant": "Cs", "codopant": "Pb", "share": 25}, "added_cations_1e14_per_cm2": {"Cs": 5.44, "Pb": 1.81}, "method": "Learned potentials made this structure. NEP89 quenched the two films, and PET-MAD relaxed them, and then, with every mass set to 25 u, melted the middle of the stack at 5000 K, held it at 3200 K for 4.5 ps, cooled it to 1400 K in 9 ps and then to 100 K, and relaxed it. r²SCAN at 500 eV (PAW, Γ point, dipole correction) then relaxed it for up to 12 steps, towards 0.12 eV/Å. Atoms tagged 0 stayed where the potentials put them, and those tagged 2 moved as one body. The undoped stacks' and crystalline oxides' values were calculated beforehand in the DFT code, with the same PAW files. A threshold shift is the vacuum step of a blank, which is the same stack with a layer of HfO₂, less this stack's.", "check_against_measurements": "This method missed its check: for six elements, differences between mean shifts were 0.32 V off, where 0.25 was allowed and predicting no change gives 0.44. That supports a large change's direction, and not its size. The other quantities are unchecked. No measured shift was compared for Cs. No measured shift was compared for Pb.", "limits": "There is no silicon channel, gate metal or fixed charge, and the layer was put at the interface by hand. The potentials have no explicit long-range electrostatics. PET-MAD's energies favour large dipoles more than r²SCAN's do, so it probably exaggerates differences between layers. The slab's free faces can set its gap. The melt's height is fixed by an assumed volume for each oxide, which the added thickness mostly repeats.", "note": "This is one small glass. Its step scatters from glass to glass by 0.6 to 1.2 V, depending on the layer, so only the mean of many is a prediction. A state's shares are as the DFT code divides it among the atoms, and another division would give other shares.", "zero_of_the_shifts": "The blank only adds HfO₂ to HfO₂, which should shift nothing, yet its vacuum step lies 0.26 ± 0.05 V from that of the stack with no layer, for an unknown cause. So the zero of these shifts is unsure by about that much, and those from the blank were mostly more negative than the measured ones.", "threshold_shift_of_all_cells_V": {"mean": -2.036, "standard_error": 0.105, "cells": 127, "mean_from_the_stack_with_no_layer": -1.767}, "r2SCAN": {"vacuum_step_hafnia_less_silica_eV": 1.276, "slab_gap_eV": 2.558, "highest_filled_state_shares": {"O": 0.83, "Si": 0.0, "Hf": 0.03, "Cs": 0.02, "Pb": 0.12}, "lowest_empty_state_shares": {"O": 0.68, "Si": 0.19, "Hf": 0.0, "Cs": 0.12, "Pb": 0.01}, "threshold_shift_V": -2.665, "largest_force_left_eV_per_angstrom": 0.151, "dopants": {"Cs": {"effective_coordination_number": 4.95, "oxygen_bond_angstrom": 3.038, "share_of_its_oxygens_on_Si": 0.5, "share_of_its_oxygens_on_Hf": 0.5}, "Pb": {"effective_coordination_number": 3.64, "oxygen_bond_angstrom": 2.318, "share_of_its_oxygens_on_Si": 0.14, "share_of_its_oxygens_on_Hf": 0.86}}, "Si_O_Si_bridges": 47, "oxygens_on_one_Si": 2, "O_O_bonds": 0}, "structure_from_the_learned_potentials": {"cell_angstrom": [10.5, 10.5, 30.0], "elements": "O O O Si O O Si Si O O O O O O Si O O Si Si O O O Si O O Si Si Si Si O O O Si Si O O O O O O O O O Si O Si O O O O O O Si Si Si O Si O Si O Si O O Si O Si Si O O O O O O O Hf O O O Hf O O O Hf O O O O Hf Hf Hf O Hf Hf Hf O Hf Hf O Hf O Hf Hf O O O Hf Hf O O O O O Hf O O O Hf O O O Hf Hf O Hf O Hf Hf O O O O O O O O O Hf O O O O O O O Cs Cs O Cs O O O Cs O Pb Cs Cs Pb", "tags": "0010101110110011100001100000111101010111100011001100110001111111000011002121222112111212221121211121112122122111121222122221211111122211222212121111111111111", "positions_angstrom": [[1.993, 1.491, 8.702], [4.124, 2.274, 7.305], [2.097, 9.051, 12.167], [9.264, 4.665, 5.78], [8.62, 8.765, 9.728], [5.684, 2.677, 5.273], [4.797, 10.043, 9.34], [3.764, 4.078, 10.998], [8.29, 0.756, 10.259], [8.797, 4.752, 7.335], [6.658, 6.937, 10.069], [0.929, 5.745, 9.542], [2.145, 7.383, 7.765], [10.11, 0.345, 8.457], [6.474, 5.391, 10.383], [10.099, 9.18, 12.041], [3.459, 3.629, 9.499], [0.971, 0.713, 7.694], [4.201, 2.12, 5.699], [4.209, 0.537, 5.337], [8.827, 8.846, 5.79], [3.988, 2.722, 11.869], [8.709, 10.241, 9.041], [0.707, 1.694, 6.411], [6.186, 9.282, 5.769], [2.077, 8.446, 6.532], [9.853, 7.606, 6.1], [4.667, 9.713, 6.158], [4.806, 1.358, 11.496], [3.611, 9.245, 10.091], [7.694, 4.936, 11.387], [6.607, 4.591, 8.983], [0.854, 7.152, 8.729], [8.885, 3.87, 11.116], [7.365, 2.613, 7.404], [5.065, 5.023, 11.084], [4.688, 10.034, 7.746], [4.096, 0.141, 12.275], [0.764, 6.762, 12.017], [0.859, 8.291, 9.896], [4.55, 7.936, 12.316], [10.065, 7.369, 7.726], [2.804, 2.816, 5.126], [7.881, 3.848, 8.322], [7.594, 8.376, 12.082], [7.885, 1.213, 11.762], [1.689, 9.894, 7.137], [1.978, 3.761, 7.403], [10.367, 4.373, 11.508], [4.736, 1.096, 9.891], [3.549, 8.567, 5.857], [7.71, 10.076, 7.793], [3.697, 9.082, 11.749], [1.021, 5.435, 11.131], [2.926, 2.761, 8.272], [8.186, 3.61, 5.107], [1.425, 3.113, 6.018], [6.164, 9.47, 10.01], [8.761, 9.124, 12.997], [8.328, 0.224, 12.943], [7.236, 8.37, 10.505], [8.714, 2.582, 12.07], [6.334, 1.591, 11.924], [0.827, 8.315, 11.513], [9.304, 6.249, 5.364], [7.235, 2.443, 5.782], [7.643, 9.903, 6.183], [7.726, 0.898, 5.491], [8.844, 3.421, 9.564], [2.438, 4.796, 11.583], [0.268, 4.088, 5.447], [0.856, 7.983, 5.548], [8.314, 4.818, 24.84], [9.492, 8.384, 21.249], [1.77, 3.065, 24.464], [1.914, 1.052, 20.417], [8.312, 1.318, 24.836], [0.298, 10.066, 23.079], [9.685, 8.315, 23.365], [4.245, 2.606, 19.02], [6.922, 8.293, 20.778], [0.296, 3.067, 23.077], [5.803, 8.31, 18.498], [7.002, 9.996, 18.957], [9.473, 4.774, 21.232], [3.021, 10.073, 22.881], [4.204, 8.317, 21.343], [1.77, 10.066, 24.466], [1.771, 6.564, 24.46], [7.021, 6.566, 24.468], [4.408, 10.04, 19.123], [3.147, 2.916, 20.616], [4.437, 8.318, 23.363], [3.26, 10.06, 20.779], [3.065, 8.318, 24.832], [8.1, 10.022, 20.686], [7.745, 6.483, 20.751], [7.498, 8.404, 16.958], [7.017, 3.065, 24.465], [9.713, 10.072, 19.35], [0.196, 1.54, 19.491], [10.494, 4.827, 19.323], [0.622, 1.317, 24.892], [9.247, 3.081, 19.184], [3.065, 4.815, 24.831], [9.684, 1.316, 23.365], [8.073, 3.143, 20.845], [5.873, 8.32, 24.893], [5.546, 3.065, 23.075], [7.71, 5.48, 16.116], [9.45, 1.336, 21.249], [1.336, 6.299, 19.794], [5.642, 1.114, 18.993], [3.023, 6.568, 22.877], [1.933, 8.698, 20.162], [5.549, 6.568, 23.078], [4.432, 1.315, 23.365], [0.624, 4.819, 24.89], [0.429, 1.21, 17.608], [8.272, 10.066, 22.882], [7.02, 10.066, 24.465], [9.682, 4.816, 23.365], [8.315, 8.316, 24.838], [8.495, 6.648, 17.371], [0.624, 8.313, 24.891], [3.185, 6.719, 20.562], [0.145, 8.137, 19.582], [6.987, 1.48, 20.485], [9.263, 6.57, 19.422], [4.325, 1.308, 21.285], [6.93, 6.581, 18.714], [8.271, 6.566, 22.882], [0.299, 6.565, 23.071], [5.872, 4.816, 24.89], [4.26, 7.019, 18.994], [1.385, 3.389, 19.673], [4.436, 4.816, 23.361], [5.871, 1.315, 24.891], [3.018, 3.062, 22.878], [3.063, 1.318, 24.841], [3.799, 4.816, 21.09], [8.268, 3.07, 22.881], [10.317, 8.114, 17.55], [5.551, 10.067, 23.072], [2.92, 0.52, 16.6], [6.163, 6.656, 14.166], [6.038, 1.298, 17.078], [8.867, 2.996, 16.03], [10.186, 5.249, 17.44], [8.987, 8.546, 14.419], [4.897, 8.706, 16.746], [1.101, 1.394, 11.705], [6.858, 4.688, 20.716], [6.301, 9.98, 15.707], [5.191, 4.686, 17.43], [1.27, 6.866, 15.438], [9.341, 10.0, 16.948]]}, "structure_after_r2SCAN": {"cell_angstrom": [10.5, 10.5, 30.0], "elements": "O O O Si O O Si Si O O O O O O Si O O Si Si O O O Si O O Si Si Si Si O O O Si Si O O O O O O O O O Si O Si O O O O O O Si Si Si O Si O Si O Si O O Si O Si Si O O O O O O O Hf O O O Hf O O O Hf O O O O Hf Hf Hf O Hf Hf Hf O Hf Hf O Hf O Hf Hf O O O Hf Hf O O O O O Hf O O O Hf O O O Hf Hf O Hf O Hf Hf O O O O O O O O O Hf O O O O O O O Cs Cs O Cs O O O Cs O Pb Cs Cs Pb", "tags": "0010101110110011100001100000111101010111100011001100110001111111000011002121222112111212221121211121112122122111121222122221211111122211222212121111111111111", "positions_angstrom": [[1.993, 1.491, 8.702], [4.124, 2.274, 7.305], [2.024, 9.147, 12.096], [9.264, 4.665, 5.78], [8.61, 8.751, 9.717], [5.684, 2.677, 5.273], [4.778, 10.033, 9.344], [3.758, 4.056, 10.986], [8.254, 0.74, 10.246], [8.797, 4.752, 7.335], [6.65, 6.917, 10.039], [0.926, 5.739, 9.524], [2.145, 7.383, 7.765], [10.11, 0.345, 8.457], [6.475, 5.371, 10.363], [10.025, 9.101, 12.152], [3.496, 3.642, 9.466], [0.971, 0.713, 7.694], [4.201, 2.12, 5.699], [4.209, 0.537, 5.337], [8.827, 8.846, 5.79], [3.95, 2.698, 11.858], [8.713, 10.236, 9.05], [0.707, 1.694, 6.411], [6.186, 9.282, 5.769], [2.077, 8.446, 6.532], [9.853, 7.606, 6.1], [4.667, 9.713, 6.158], [4.785, 1.343, 11.486], [3.602, 9.218, 10.072], [7.71, 4.9, 11.332], [6.6, 4.59, 8.948], [0.854, 7.152, 8.729], [8.913, 3.835, 11.097], [7.365, 2.613, 7.404], [5.075, 4.982, 11.061], [4.688, 10.034, 7.746], [4.104, 0.112, 12.258], [0.784, 6.764, 11.989], [0.799, 8.288, 9.895], [4.411, 7.876, 12.317], [10.065, 7.369, 7.726], [2.804, 2.816, 5.126], [7.881, 3.848, 8.322], [7.512, 8.364, 12.056], [7.864, 1.2, 11.751], [1.689, 9.894, 7.137], [1.978, 3.761, 7.403], [10.376, 4.367, 11.502], [4.719, 1.084, 9.878], [3.549, 8.567, 5.857], [7.71, 10.076, 7.793], [3.636, 9.072, 11.739], [1.028, 5.435, 11.123], [2.926, 2.761, 8.272], [8.186, 3.61, 5.107], [1.425, 3.113, 6.018], [6.152, 9.456, 9.975], [8.63, 9.087, 13.04], [8.26, 0.204, 12.938], [7.214, 8.356, 10.479], [8.736, 2.546, 12.047], [6.318, 1.626, 11.882], [0.768, 8.325, 11.525], [9.304, 6.249, 5.364], [7.235, 2.443, 5.782], [7.643, 9.903, 6.183], [7.726, 0.898, 5.491], [8.857, 3.402, 9.537], [2.444, 4.791, 11.557], [0.268, 4.088, 5.447], [0.856, 7.983, 5.548], [7.091, 3.981, 25.04], [8.271, 7.542, 21.448], [0.547, 2.228, 24.664], [0.72, 0.229, 20.628], [7.089, 0.482, 25.036], [-0.924, 9.23, 23.279], [8.462, 7.479, 23.565], [3.032, 1.775, 19.2], [5.711, 7.457, 20.914], [-0.926, 2.231, 23.277], [4.647, 7.467, 18.74], [5.836, 9.172, 19.107], [8.265, 3.954, 21.43], [1.799, 9.236, 23.081], [2.984, 7.474, 21.537], [0.548, 9.229, 24.666], [0.548, 5.728, 24.66], [5.799, 5.729, 24.668], [3.233, 9.177, 19.352], [1.95, 2.077, 20.819], [3.214, 7.481, 23.562], [2.045, 9.22, 20.995], [1.842, 7.481, 25.032], [6.911, 9.208, 20.872], [6.582, 5.661, 20.957], [6.421, 7.593, 16.98], [5.795, 2.228, 24.665], [8.535, 9.255, 19.565], [-0.995, 0.726, 19.711], [9.312, 4.002, 19.552], [-0.601, 0.48, 25.092], [8.058, 2.26, 19.378], [1.842, 3.978, 25.031], [8.462, 0.479, 23.565], [6.881, 2.322, 21.046], [4.651, 7.483, 25.093], [4.324, 2.228, 23.274], [6.634, 4.73, 16.221], [8.247, 0.512, 21.442], [0.18, 5.48, 19.956], [4.427, 0.274, 19.244], [1.8, 5.731, 23.076], [0.758, 7.885, 20.255], [4.326, 5.731, 23.278], [3.209, 0.478, 23.565], [-0.599, 3.982, 25.09], [-0.713, 0.424, 17.826], [7.05, 9.23, 23.081], [5.797, 9.229, 24.665], [8.46, 3.98, 23.565], [7.092, 7.479, 25.038], [7.404, 5.854, 17.537], [-0.599, 7.477, 25.091], [2.001, 5.864, 20.783], [-1.06, 7.342, 19.792], [5.802, 0.645, 20.686], [8.099, 5.751, 19.62], [3.14, 0.462, 21.458], [5.801, 5.791, 18.84], [7.048, 5.729, 23.082], [-0.924, 5.729, 23.271], [4.65, 3.979, 25.089], [3.079, 6.157, 19.185], [0.191, 2.566, 19.9], [3.213, 3.979, 23.56], [4.648, 0.479, 25.091], [1.795, 2.225, 23.078], [1.841, 0.481, 25.04], [2.605, 3.976, 21.291], [7.046, 2.233, 23.081], [9.162, 7.311, 17.748], [4.328, 9.23, 23.272], [1.74, -0.329, 16.952], [6.104, 6.319, 14.011], [4.791, 0.478, 17.311], [7.82, 2.23, 16.25], [9.054, 4.428, 17.66], [8.709, 8.519, 14.477], [3.738, 7.884, 16.982], [1.081, 1.375, 12.889], [5.682, 3.873, 20.846], [5.107, 9.198, 15.95], [4.199, 3.793, 17.609], [1.157, 6.115, 16.897], [8.224, 9.218, 17.076]]}, "run_times": ["melt and quench of 2 cells with the learned potential PET-MAD, 64 runs (157 atoms): 2,016 to 4,639 s each on 4 vCPUs (AMD EPYC, Intel Xeon).", "r²SCAN relaxation, 127 runs (157 atoms): 111 to 1,214 s each on 16 vCPUs (AMD EPYC, Intel Xeon).", "HSE06 single point, 4 runs (157 atoms): 427 to 659 s each on 16 vCPUs (AMD EPYC)."]}